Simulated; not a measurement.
{"series": "Permittivity and gap: perovskite SrTiO₃ with 1 Zr for Ti in 4 formula units, as a (hkl) film clamped to the lattice of SrRuO₃", "what_changes": "the film's plane", "about": "These values are gathered from the members' own records, and the series may have further members that aren't given here. A pair of members is compared in the methods that have both. The methods disagree on it if two put it in opposite orders, each by more than any stated margin, and it's otherwise too close to tell if one is within that margin. Signs are counted likewise. A percentage is null where the mean size is within the margin. Agreement between methods doesn't show that they're right.", "quantities": [{"quantity": "1000 over the static permittivity normal to the film", "methods_and_checks": ["DFT in VASP at 0 K, in small ordered cells, from structures that the learned potential PET-MAD proposed. Each functional has its own relaxations. A ferroelectric cell's permittivity is that of one frozen domain. So a dopant or strain that makes it more polar can lower it here, and yet raise it at room temperature, by bringing the Curie point nearer. No such permittivity has a check against measurements. Of the checks against measurements that bear on such cells, r²SCAN+rVV10 passed 2 and missed 4, as the members' records say. It missed the check of changes with doping and alloying. A doped cell is one arrangement in one shape of cell, either of which can decide the sign of a change. Undoped SrTiO₃ is slightly ferroelectric here in r²SCAN+rVV10 and PBEsol, but not in the LDA, so a change that undoes this can raise its permittivity. The real crystal isn't polar even when cold, because of its ions' quantum motion, which is left out here."], "members": [{"member": "(001)", "note": "By formal charges, its ions' shifts give a polarisation in µC/cm² of 10.4 in r²SCAN+rVV10, 11.3 in PBEsol and 9.2 in the LDA. Its own record lists a doubt.", "r²SCAN+rVV10": 23.8, "PBEsol": 22.2, "LDA": 22.0}, {"member": "(110)", "note": "By formal charges, its ions' shifts give a polarisation in µC/cm² of 11.1 in r²SCAN+rVV10, 13.6 in PBEsol and 9.2 in the LDA. Its own record lists a doubt.", "r²SCAN+rVV10": 7.4, "PBEsol": 9.1, "LDA": 5.8}, {"member": "(111)", "note": "By formal charges, its ions' shifts give a polarisation in µC/cm² of 8.8 in r²SCAN+rVV10, 10.9 in PBEsol and 7.6 in the LDA. Its own record lists a doubt.", "r²SCAN+rVV10": 3.0, "PBEsol": 7.8, "LDA": 4.0}], "agreement": {"margin": 0.4, "all methods": {"on_each_member's_sign": {"agree": 3, "disagree": 0}, "on_each_pair's_order": {"agree": 3, "disagree": 0}}, "PBEsol against r²SCAN+rVV10": {"on_each_member's_sign": {"agree": 3, "disagree": 0}, "on_each_pair's_order": {"agree": 3, "disagree": 0}, "mean_difference": 1.63, "mean_absolute_difference_as_percent_of_the_mean_size": 23.7, "mean_absolute_difference_in_changes_between_members_as_percent_of_their_mean_size": 30.8}, "LDA against r²SCAN+rVV10": {"on_each_member's_sign": {"agree": 3, "disagree": 0}, "on_each_pair's_order": {"agree": 3, "disagree": 0}, "mean_difference": -0.8, "mean_absolute_difference_as_percent_of_the_mean_size": 12.9, "mean_absolute_difference_in_changes_between_members_as_percent_of_their_mean_size": 13.5}}}, {"quantity": "1000 over the mean static permittivity", "methods_and_checks": ["DFT in VASP at 0 K, in small ordered cells, from structures that the learned potential PET-MAD proposed. Each functional has its own relaxations. A ferroelectric cell's permittivity is that of one frozen domain. So a dopant or strain that makes it more polar can lower it here, and yet raise it at room temperature, by bringing the Curie point nearer. No such permittivity has a check against measurements. Of the checks against measurements that bear on such cells, r²SCAN+rVV10 passed 2 and missed 4, as the members' records say. It missed the check of changes with doping and alloying. A doped cell is one arrangement in one shape of cell, either of which can decide the sign of a change. Undoped SrTiO₃ is slightly ferroelectric here in r²SCAN+rVV10 and PBEsol, but not in the LDA, so a change that undoes this can raise its permittivity. The real crystal isn't polar even when cold, because of its ions' quantum motion, which is left out here."], "members": [{"member": "(001)", "note": "By formal charges, its ions' shifts give a polarisation in µC/cm² of 10.4 in r²SCAN+rVV10, 11.3 in PBEsol and 9.2 in the LDA. Its own record lists a doubt.", "r²SCAN+rVV10": 3.5, "PBEsol": 3.2, "LDA": 6.4}, {"member": "(110)", "note": "By formal charges, its ions' shifts give a polarisation in µC/cm² of 11.1 in r²SCAN+rVV10, 13.6 in PBEsol and 9.2 in the LDA. Its own record lists a doubt.", "r²SCAN+rVV10": 10.1, "PBEsol": 11.7, "LDA": 6.7}, {"member": "(111)", "note": "By formal charges, its ions' shifts give a polarisation in µC/cm² of 8.8 in r²SCAN+rVV10, 10.9 in PBEsol and 7.6 in the LDA. Its own record lists a doubt.", "r²SCAN+rVV10": 3.8, "PBEsol": 8.4, "LDA": 4.8}], "agreement": {"margin": 0.3, "all methods": {"on_each_member's_sign": {"agree": 3, "disagree": 0}, "on_each_pair's_order": {"agree": 1, "disagree": 1, "too_close_to_tell": 1}}, "PBEsol against r²SCAN+rVV10": {"on_each_member's_sign": {"agree": 3, "disagree": 0}, "on_each_pair's_order": {"agree": 2, "disagree": 0, "too_close_to_tell": 1}, "mean_difference": 1.97, "mean_absolute_difference_as_percent_of_the_mean_size": 37.4, "mean_absolute_difference_in_changes_between_members_as_percent_of_their_mean_size": 74.2}, "LDA against r²SCAN+rVV10": {"on_each_member's_sign": {"agree": 3, "disagree": 0}, "on_each_pair's_order": {"agree": 1, "disagree": 0, "too_close_to_tell": 2}, "mean_difference": 0.167, "mean_absolute_difference_as_percent_of_the_mean_size": 42.0, "mean_absolute_difference_in_changes_between_members_as_percent_of_their_mean_size": 95.5}}}, {"quantity": "the permittivity between fields of ±1 MV/cm normal to the film", "methods_and_checks": ["DFT in VASP at 0 K, in small ordered cells, from structures that the learned potential PET-MAD proposed. Each functional has its own relaxations. Of the checks against measurements that bear on such cells, r²SCAN+rVV10 passed none and missed 1, as the members' records say. A doped cell is one arrangement in one shape of cell, either of which can decide the sign of a change."], "members": [{"member": "(001)", "note": "Its own record lists a doubt.", "r²SCAN+rVV10": 42.4, "PBEsol": 46.3, "LDA": 47.1}, {"member": "(110)", "note": "The field switches it in every functional. Its own record lists a doubt.", "r²SCAN+rVV10": 229.0, "PBEsol": 245.0, "LDA": 209.0}, {"member": "(111)", "note": "The field switches it in r²SCAN+rVV10 and PBEsol. Its own record lists a doubt.", "r²SCAN+rVV10": 153.0, "PBEsol": 165.0, "LDA": 136.0}], "agreement": {"margin": 6.3, "all methods": {"on_each_member's_sign": {"agree": 3, "disagree": 0}, "on_each_pair's_order": {"agree": 3, "disagree": 0}}, "PBEsol against r²SCAN+rVV10": {"on_each_member's_sign": {"agree": 3, "disagree": 0}, "on_each_pair's_order": {"agree": 3, "disagree": 0}, "mean_difference": 10.6, "mean_absolute_difference_as_percent_of_the_mean_size": 7.5, "mean_absolute_difference_in_changes_between_members_as_percent_of_their_mean_size": 6.5}, "LDA against r²SCAN+rVV10": {"on_each_member's_sign": {"agree": 3, "disagree": 0}, "on_each_pair's_order": {"agree": 3, "disagree": 0}, "mean_difference": -10.8, "mean_absolute_difference_as_percent_of_the_mean_size": 9.8, "mean_absolute_difference_in_changes_between_members_as_percent_of_their_mean_size": 13.2}}}, {"quantity": "the gap, in eV", "methods_and_checks": ["DFT in VASP at 0 K, in small ordered cells, from structures that the learned potential PET-MAD proposed. Each functional has its own relaxations, but for the hybrids and any G₀W₀, which are on the r²SCAN+rVV10 structures. Of the checks against measurements that bear on such cells, HSE06 passed 1 and missed none, as the members' records say. A doped cell is one arrangement in one shape of cell, either of which can decide the sign of a change."], "members": [{"member": "(001)", "note": "Its own record lists a doubt.", "r²SCAN+rVV10": 2.47, "PBEsol": 2.12, "LDA": 2.11, "HSE06": 3.6, "dielectric-dependent hybrid": 3.68}, {"member": "(110)", "note": "Its own record lists a doubt.", "r²SCAN+rVV10": 2.7, "PBEsol": 2.38, "LDA": 2.22, "HSE06": 3.84, "dielectric-dependent hybrid": 3.92}, {"member": "(111)", "note": "Its own record lists a doubt.", "r²SCAN+rVV10": 2.52, "PBEsol": 2.22, "LDA": 2.1, "HSE06": 3.66, "dielectric-dependent hybrid": 3.72}], "agreement": {"margin": 0.02, "all methods": {"on_each_member's_sign": {"agree": 3, "disagree": 0}, "on_each_pair's_order": {"agree": 2, "disagree": 0, "too_close_to_tell": 1}}, "PBEsol against r²SCAN+rVV10": {"on_each_member's_sign": {"agree": 3, "disagree": 0}, "on_each_pair's_order": {"agree": 3, "disagree": 0}, "mean_difference": -0.323, "mean_absolute_difference_as_percent_of_the_mean_size": 12.6, "mean_absolute_difference_in_changes_between_members_as_percent_of_their_mean_size": 21.7}, "LDA against r²SCAN+rVV10": {"on_each_member's_sign": {"agree": 3, "disagree": 0}, "on_each_pair's_order": {"agree": 2, "disagree": 0, "too_close_to_tell": 1}, "mean_difference": -0.42, "mean_absolute_difference_as_percent_of_the_mean_size": 16.4, "mean_absolute_difference_in_changes_between_members_as_percent_of_their_mean_size": 52.2}, "HSE06 against r²SCAN+rVV10": {"on_each_member's_sign": {"agree": 3, "disagree": 0}, "on_each_pair's_order": {"agree": 3, "disagree": 0}, "mean_difference": 1.14, "mean_absolute_difference_as_percent_of_the_mean_size": 44.3, "mean_absolute_difference_in_changes_between_members_as_percent_of_their_mean_size": 4.3}, "dielectric-dependent hybrid against r²SCAN+rVV10": {"on_each_member's_sign": {"agree": 3, "disagree": 0}, "on_each_pair's_order": {"agree": 3, "disagree": 0}, "mean_difference": 1.21, "mean_absolute_difference_as_percent_of_the_mean_size": 47.2, "mean_absolute_difference_in_changes_between_members_as_percent_of_their_mean_size": 8.7}}}]}